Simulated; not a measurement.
{"formula": "C5H7N3O4", "space_group": "P-1", "property": "orbital make-up of the electronic states", "method": {"name": "r²SCAN+rVV10, with Löwdin's projections of the states", "program": "our DFT code", "known_error": "In our tests on 61 crystals, our DFT code and VASP agreed within 0.05 eV on a centre and 1 point on a share nine times in ten, but another choice of orbitals often changes a share by 10 to 60% of itself, and typically moves a centre by 0.1 eV, or by 0.3 for an early metal's d and 0.7 for a metal's p."}, "notes": ["Our DFT code projects the states on free atoms' orbitals, made orthogonal by Löwdin's method, and our own script averages over energy, so counts and shares are approximate.", "A shell's centre is the mean energy of the middle 80% of its filled states, over all its element's atoms, and its marks are the means around their 10% and 90% points. Its count includes its share of the bonds, so a formally empty shell has one too.", "What a shell has below the lowest energy that is counted, as in the 2s bands of N, O and F, is left out, so its count can be short.", "Energies are from the valence-band top, and states are counted down to −12 eV. A shell may have gaps between its marks, so its centre is a mean and needn't be a level. Weight in a distant band can pull a mark far out, and the centre too.", "The shares of the highest filled and the lowest empty state are means over any states that are degenerate with them. Those within 0.3 eV can differ, since a flatter band nearby can outweigh that state.", "The rest of the states lies in shells that aren't named, such as most elements' outer s, or in no orbital, as between the atoms.", "The remaining notes are on the crystal's structure and ground state.", "In a crystal of molecules, the gap in r²SCAN+rVV10 was typically 35 to 45% narrower than by G₀W₀ in our tests."], "structure": {"cell": {"a": 4.988, "b": 8.504, "c": 8.59, "alpha": 102.87, "beta": 89.7, "gamma": 98.2}, "sites": [["C", "2i", 0.0186, 0.2185, 0.0038], ["C", "2i", 0.1292, 0.6504, 0.9076], ["C", "2i", 0.3028, 0.7809, 0.3821], ["C", "2i", 0.3739, 0.2884, 0.4773], ["C", "2i", 0.4152, 0.8062, 0.535], ["H", "2i", 0.1284, 0.8837, 0.0573], ["H", "2i", 0.1528, 0.1778, 0.0811], ["H", "2i", 0.1397, 0.8312, 0.3381], ["H", "2i", 0.1389, 0.2659, 0.9134], ["H", "2i", 0.1765, 0.5104, 0.7066], ["H", "2i", 0.2393, 0.3034, 0.3854], ["H", "2i", 0.4133, 0.6321, 0.1671], ["O", "2i", 0.0641, 0.5998, 0.7536], ["O", "2i", 0.1322, 0.9758, 0.6628], ["O", "2i", 0.2985, 0.5902, 0.9693], ["O", "2i", 0.465, 0.9268, 0.7989], ["N", "2i", 0.3325, 0.909, 0.6741], ["N", "2i", 0.359, 0.3666, 0.6279], ["N", "2i", 0.4447, 0.6776, 0.2892]], "relaxed_in": "r²SCAN+rVV10", "starting_structure": "a measured one from the Crystallography Open Database"}, "values": {"filled_shells": {"C 2p": {"electrons_per_atom": 2.6, "centre_eV": -4.17, "lower_mark_eV": -8.4, "upper_mark_eV": -0.5}, "H 1s": {"electrons_per_atom": 0.6, "centre_eV": -5.21, "lower_mark_eV": -9.2, "upper_mark_eV": -2.7}, "O 2p": {"electrons_per_atom": 4.5, "centre_eV": -2.79, "lower_mark_eV": -7.6, "upper_mark_eV": -0.2}, "N 2p": {"electrons_per_atom": 2.7, "centre_eV": -4.86, "lower_mark_eV": -8.7, "upper_mark_eV": -0.5}}, "shares_within_0.3_eV_of_the_valence_band_top_percent": {"O 2p": 66, "C 2p": 19, "N 2p": 11, "H 1s": 1, "the rest": 3}, "shares_within_0.3_eV_of_the_conduction_band_bottom_percent": {"O 2p": 45, "N 2p": 34, "C 2p": 18, "the rest": 3}, "shares_of_the_highest_filled_state_percent": {"O 2p": 78, "C 2p": 12, "N 2p": 5, "H 1s": 2, "the rest": 3}, "shares_of_the_lowest_empty_state_percent": {"O 2p": 43, "N 2p": 35, "C 2p": 18, "the rest": 3}}, "ground_state": {"method": "r²SCAN+rVV10", "program": "our DFT code", "energy_above_hull_meV_per_atom": 366, "magnetic_order": "none"}, "notes_on_the_results": {"notes": ["The remaining notes are on the crystal's structure and ground state.", "Its volume ends 7% smaller than in the measured structure from which it began. The calculation leaves out thermal and zero-point expansion."]}, "run_times": {"this_property": ["Our DFT code, r²SCAN+rVV10 single point with density of states (38 atoms, 45 k-points, 539-point k-mesh for the density of states): 1.9 min on 16 vCPUs (Intel Xeon)."]}}